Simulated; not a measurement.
{"formula": "La2Ir4GaSb3", "space_group": "P-4m2", "property": "relaxed structure and formation energy", "method": {"name": "r²SCAN", "program": "our DFT code", "known_error": "On compounds other than oxides and halides in our tests, it missed measured formation enthalpies by 0.06 eV per atom and volumes by 1.6% on average. Its competing phases and elements may have used any of our builds. Put on one zero, their energies agreed within 0.13 meV per atom in nine of ten, but about one magnetic run in fifty ended in another state."}, "notes": ["A learned potential took the relaxation's first steps, and DFT finished it. No distortion of lower symmetry was looked for, except any that an order of spins or orbitals brings, so the crystal may be unstable against one.", "The values with spin–orbit coupling rest on a further run, with no atom moved. All the others leave it out. In our tests on six compounds, our DFT code and VASP differed by 0.01 eV per atom on average in the coupling's effect on the formation energy.", "The hull is built from a list of measured and predicted phases of these elements, in the same method. Most of those were relaxed by a learned potential and then loosely by DFT, which in a few left the potential's cell as it was.", "In our tests the cohesive energies of 22 transition metals missed by 0.4 eV per atom on average, and a compound carries its elements' errors in proportion.", "The states at the Fermi level are averaged over about 0.1 eV.", "A label such as Ir1 counts that element's sites, in the structure's order.", "Our list of phases has no other structure of this formula, so none was compared."], "values": {"formation_energy_eV_per_atom": -0.784, "energy_above_hull_meV_per_atom": 21, "cohesive_energy_eV_per_atom": 5.47, "band_gap_eV": 0.0, "states_at_fermi_level_per_eV_per_atom": 0.54, "unenhanced_sommerfeld_coefficient_mJ_per_K2_per_mol_of_atoms": 1.28, "density_g_per_cm3": 11.72, "volume_Å3_per_atom": 20.99, "magnetic_order": "none", "formation_energy_with_spin_orbit_eV_per_atom": -0.766, "band_gap_with_spin_orbit_eV": 0.0, "states_at_fermi_level_with_spin_orbit_per_eV_per_atom": 0.56, "dimensions_of_bonding": 3, "is_polar": false, "nearest_neighbours_Å": {"Ir–Sb": 2.57, "Ir–Ga": 2.59, "La–Ir": 3.35}, "neighbours": {"La": "8 Ir (4 at 3.35 and 4 at 3.57 Å), 6 Sb (4 at 3.38 and 2 at 3.42 Å) and 2 Ga at 3.42 Å", "Ir1 and Ir2": "4 Sb at 2.65 Å, 4 Ir at 3.11 Å and 4 La at 3.57 Å", "Ir3": "3 Sb (1 at 2.57 and 2 at 2.59 Å), 2 Ga at 2.59 Å and 4 La at 3.35 Å", "Ga": "4 Ir at 2.59 Å, 4 Sb at 3.11 Å and 4 La at 3.42 Å [distorted cuboctahedron]", "Sb1": "4 Ir at 2.59 Å, 4 Ga at 3.11 Å and 4 La at 3.42 Å [distorted cuboctahedron]", "Sb2": "5 Ir (1 at 2.57 and 4 at 2.65 Å) and 4 La at 3.38 Å"}, "lowest_mixture_of_other_formulas": [{"formula": "La2Ir3Sb4", "space_group": "Pnma", "share_of_atoms": 0.675, "formation_energy_eV_per_atom": -0.86, "structure_is_from": "the Materials Project"}, {"formula": "LaIr3Ga2", "space_group": "P6/mmm", "share_of_atoms": 0.3, "formation_energy_eV_per_atom": -0.749, "structure_is_by_analogy": true}, {"formula": "Ir", "share_of_atoms": 0.025}], "energy_above_that_mixture_meV_per_atom": 21}, "structure": {"cell": {"a": 4.401, "c": 10.837}, "sites": [["La", "2g", 0, 0.5, 0.2588], ["Ir", "1a", 0, 0, 0], ["Ir", "1b", 0.5, 0.5, 0], ["Ir", "2g", 0, 0.5, 0.626], ["Ga", "1c", 0.5, 0.5, 0.5], ["Sb", "1d", 0, 0, 0.5], ["Sb", "2g", 0, 0.5, 0.8633]], "relaxed_in": "r²SCAN", "before_relaxation": {"source": "a calculated one from the Alexandria database", "space_group": "P-4m2", "cell": {"a": 4.43, "c": 10.888}, "sites": [["La", "2g", 0, 0.5, 0.2594], ["Ir", "1a", 0, 0, 0], ["Ir", "1b", 0.5, 0.5, 0], ["Ir", "2g", 0, 0.5, 0.626], ["Ga", "1c", 0.5, 0.5, 0.5], ["Sb", "1d", 0, 0, 0.5], ["Sb", "2g", 0, 0.5, 0.8631]]}}, "notes_on_the_results": {"notes": ["The formation energy is relative to double hcp La, fcc Ir, α-Ga and rhombohedral Sb.", "No lower state came from starting with parallel or opposed spins."]}, "run_times": {"relaxation_and_ground_state": ["The learned potential PET-MAD, first guess at the structure, which DFT may not use (10 atoms): 12 s on 4 vCPUs (Intel Xeon).", "Our DFT code, r²SCAN single point, 8 runs: from 13 s (10 atoms, 144 k-points, light settings) to 57 s (20 atoms, 72 k-points, spin-polarised, light settings) on 4 vCPUs (AMD EPYC), summing to 3.6 min.", "Our DFT code, r²SCAN single point, 2 runs (20 atoms, 72 k-points, spin-polarised, light settings): 28 to 33 s each on 16 vCPUs (AMD EPYC).", "Our DFT code, r²SCAN relaxation (10 atoms, 196 k-points, 6 steps): 15 s on 16 vCPUs (AMD EPYC).", "Our DFT code, r²SCAN single point with band energies (10 atoms, 256 k-points, bands at 121 k-points): 14 s on 16 vCPUs (AMD EPYC).", "Our DFT code, r²SCAN single point with density of states (10 atoms, 147 k-points, 1,176-point k-mesh for the density of states): 14 s on 16 vCPUs (AMD EPYC).", "Our DFT code, r²SCAN+SOC single point with density of states (10 atoms, 147 k-points, 1,176-point k-mesh for the density of states): 41 s on 16 vCPUs (AMD EPYC).", "Together these used 54 vCPU-minutes."]}}